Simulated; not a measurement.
{"formula": "Ca2FeReO6", "space_group": "P2_1/c", "property": "effective masses", "method": {"name": "r²SCAN+U without spin–orbit coupling or phonons, as the bare bands' conductivity masses, averaged over each edge's carriers at 300 K", "program": "The DFT code and BoltzTraP2 26.3.1", "known_error": "We have no test on magnets, whose masses depend strongly on the functional and the U."}, "notes": ["A carrier's mass is the harmonic mean over directions.", "The distance to the next band is the least at one k-point, among the states within 0.1 eV of the edge.", "A density-of-states mass is that of one band with both spins which would hold as many carriers.", "Spin–orbit coupling on its heavy atoms can change the masses markedly.", "The moments are held in their order, which a real crystal may have lost at 300 K. Another order, even of nearly the same energy, can halve or double a heavy mass.", "These masses can depend strongly on the U, and with the same U two codes differed by a quarter in one of our tests. Real carriers in such a crystal may hop as small polarons, which are left out.", "Coordinates of k are in the reciprocal axes of the conventional cell.", "The remaining notes are on the crystal's structure and ground state.", "The magnetic orders were compared without spin–orbit coupling, which is strong on Re, and can change which is lowest.", "r²SCAN+U can choose the wrong magnetic order, or give one to a crystal that really has none."], "caution": "Some of these results are doubtful; see the notes after them.", "structure": {"cell": {"a": 5.416, "b": 5.641, "c": 9.308, "beta": 124.95}, "sites": [["Ca", "4e", 0.2325, 0.0593, 0.7465], ["Fe", "2a", 0, 0, 0], ["Re", "2d", 0.5, 0, 0.5], ["O", "4e", 0.1619, 0.1896, 0.4518], ["O", "4e", 0.2736, 0.7215, 0.4515], ["O", "4e", 0.3489, 0.0298, 0.2543]], "relaxed_in": "r²SCAN+U (U = 2.5 eV on Fe)", "starting_structure": "a calculated one from the Materials Project"}, "values": {"electron_mass_mₑ": 3.0, "electron_masses_by_direction_mₑ": {"along b": 2.2, "at 5° from c": 2.8, "at 5° from the normal to the bc plane": 4.8}, "electron_density_of_states_mass_mₑ": 3.1, "effective_density_of_conduction_states_at_300_K_per_cm3": 1.4e+20, "conduction_bottom_at": "near k = (0.34, 0, −0.15)", "distance_to_the_next_conduction_band_of_its_spin_eV": 0.0, "distance_to_the_conduction_bottom_of_the_other_spin_eV": 0.49, "hole_mass_mₑ": 1.7, "hole_masses_by_direction_mₑ": {"at 3° from the normal to the ab plane": 0.69, "along b": 6.3, "at 3° from a": 6.4}, "hole_density_of_states_mass_mₑ": 2.8, "effective_density_of_valence_states_at_300_K_per_cm3": 1.2e+20, "valence_top_at": "near k = (0.5, 0.33, 0)", "distance_to_the_next_valence_band_of_its_spin_eV": 0.0, "distance_to_the_valence_top_of_the_other_spin_eV": 1.37}, "ground_state": {"method": "r²SCAN+U", "program": "dft", "energy_above_hull_meV_per_atom": 0, "magnetic_order": "ferrimagnetic"}, "notes_on_the_results": {"notes": ["HSE06 puts the conduction bottom at Γ, so the electrons' masses may differ from these.", "HSE06 puts the valence top near k = (0.5, 0.43, 0), so the holes' masses may differ from these.", "The gap of these bands, 0.14 eV, is well under HSE06's, 0.85, but HSE06 can overstate the gaps of such compounds, so either may be the nearer.", "The real crystal may be a metal, without these band edges.", "The remaining notes are on the crystal's structure and ground state.", "The crystal has moments on Re, which has no U, and in our tests on such compounds so narrow a gap in r²SCAN+U was typically a seventh of HSE06's."]}, "run_times": {"this_property": ["r²SCAN+U single point with band energies, 6 runs (20 atoms, 168 k-points, spin-polarised): from 22 s (bands at 2 k-points) to 62 s (bands at 320 k-points) on 16 vCPUs (AMD EPYC), summing to 4.4 min.", "BoltzTraP2, band interpolation and Boltzmann transport (20 atoms, 9 bands, 569 irreducible k-points): 11 s on 4 vCPUs (AMD EPYC).", "Together these used 71 vCPU-minutes."]}}